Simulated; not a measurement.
{"formula": "Ca6IrPt", "space_group": "P-31c", "property": "plasma frequency and Fermi velocity", "method": {"name": "r²SCAN", "program": "The DFT code and BoltzTraP2 26.3.1", "known_error": "In our tests on 28 metals, its plasma frequencies missed the measured ones by 13% in the median and were mostly too high, most of all in the magnets Fe and FeSn, at 1.7 and 2.6 times the measured."}, "notes": ["BoltzTraP2 interpolated the bands from 884 irreducible k-points. The sums over the Fermi surface are at 300 K, without spin–orbit coupling. The plasma frequency is Drude's, unscreened. All electrons are taken to have one mean free path λ, which isn't calculated. Correlations that make electrons heavier are left out."], "structure": {"cell": {"a": 6.852, "c": 13.388}, "sites": [["Ca", "12i", 0.0071, 0.3305, 0.1225], ["Ir", "2b", 0, 0, 0], ["Pt", "2c", "1/3", "2/3", 0.25]], "relaxed_in": "r²SCAN", "starting_structure": "a calculated one from the Alexandria database"}, "values": {"plasma_frequency_eV": 2.25, "rms_fermi_velocity_1e5_m_per_s": 3.55, "resistivity_times_mean_free_path_1e-16_ohm_m2": 36.3, "lowest_plasma_frequency_eV": 2.24, "highest_plasma_frequency_eV": 2.27, "resistivity_times_mean_free_path_along_best_axis_1e-16_ohm_m2": 35.8, "resistivity_times_mean_free_path_along_worst_axis_1e-16_ohm_m2": 36.5}, "ground_state": {"method": "r²SCAN", "program": "dft", "energy_above_hull_meV_per_atom": 53, "magnetic_order": "none"}, "notes_on_the_results": {"notes": ["The plasma frequency is 2.24 eV in the ab plane and 2.27 along c, with a root mean square of 2.25. On their own k-mesh, these sums have 0.52 states per eV and atom at the Fermi level.", "The resistivity times λ is 36.5 × 10⁻¹⁶ Ω m² in the ab plane and 35.8 along c, with a harmonic mean of 36.3."]}, "run_times": {"this_property": ["r²SCAN single point with band energies, 9 runs (16 atoms, 108 k-points): from 11 s (bands at 140 k-points) to 1.8 min (bands at 320 k-points) on 16 vCPUs, summing to 6.5 min.", "BoltzTraP2, band interpolation and Boltzmann transport, 5 runs (16 atoms, 7 bands): from 2 s (28 irreducible k-points) to 9 s (884 irreducible k-points) on 4 vCPUs (AMD EPYC), summing to 20 s.", "Together these used 1.7 vCPU-hours."]}}